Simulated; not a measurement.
{"formula": "ScAgSi", "space_group": "Pnma", "property": "orbital make-up of the electronic states", "method": {"name": "r²SCAN, with Löwdin's projections of the states", "program": "our DFT code", "known_error": "In our tests on 61 crystals, our DFT code and VASP agreed within 0.05 eV on a centre and 1 point on a share nine times in ten, but another choice of orbitals often changes a share by 10 to 60% of itself, and typically moves a centre by 0.1 eV, or by 0.3 for an early metal's d and 0.7 for a metal's p."}, "notes": ["Our DFT code projects the states on free atoms' orbitals, made orthogonal by Löwdin's method, and our own script averages over energy, so counts and shares are approximate.", "A shell's centre is the mean energy of the middle 80% of its filled states, over all its element's atoms, and its marks are the means around their 10% and 90% points. Its count includes its share of the bonds, so a formally empty shell has one too.", "Energies are from the Fermi level, and states are counted down to −12 eV, or −17 for Sc 3d and Si 3p. A shell may have gaps between its marks, so its centre is a mean and needn't be a level. Weight in a distant band can pull a mark far out, and the centre too.", "Densities of states are of both spins, and are converged to about 5%, except beside narrow peaks and in dips. Those at the Fermi level are averaged over about 0.1 eV, so beside a steep edge they take in its tail.", "The rest of the states lies in shells that aren't named, such as most elements' outer s, or in no orbital, as between the atoms. Most metals' empty p shells aren't projected on, so their neighbours' counts and shares take in part of that weight.", "The d shell of Sc is wide enough to take in part of the neighbours' states, so its weight in the filled states and at the Fermi level can be too high."], "structure": {"cell": {"a": 6.772, "b": 4.024, "c": 7.791}, "sites": [["Sc", "4c", 0.0296, 0.25, 0.1798], ["Ag", "4c", 0.142, 0.25, 0.5577], ["Si", "4c", 0.2466, 0.25, 0.8728]], "relaxed_in": "r²SCAN", "starting_structure": "a calculated one, made by putting other elements into a structure from the Materials Project or the Crystallography Open Database and relaxing it with the learned potential PET-OMat"}, "values": {"filled_shells": {"Sc 3d": {"electrons_per_atom": 1.9, "centre_eV": -2.21, "lower_mark_eV": -6.6, "upper_mark_eV": -0.6}, "Ag 4d": {"electrons_per_atom": 9.7, "centre_eV": -5.87, "lower_mark_eV": -6.7, "upper_mark_eV": -4.4}, "Si 3p": {"electrons_per_atom": 3.5, "centre_eV": -2.95, "lower_mark_eV": -6.3, "upper_mark_eV": -1.0}}, "states_at_the_fermi_level_per_eV_per_atom": 0.12, "mean_states_per_eV_per_atom_in_ranges_from_the_fermi_level": {"−1.5 to 0 eV": 0.47, "−0.3 to 0 eV": 0.077, "0 to 0.3 eV": 0.26, "0 to 1.5 eV": 0.54}, "shares_at_the_fermi_level_percent": {"Sc 3d": 72, "Si 3p": 9, "Ag 4d": 5, "the rest": 14}, "states_at_the_fermi_level_per_eV_per_atom_of_its_element": {"Sc 3d": 0.27, "Ag 4d": 0.02, "Si 3p": 0.033}}, "ground_state": {"method": "r²SCAN", "program": "our DFT code", "energy_above_hull_meV_per_atom": 29, "magnetic_order": "none"}, "notes_on_the_results": {"notes": ["Within 1.5 eV of the Fermi level the density of states, per eV and atom and averaged over about 0.1 eV, is highest (0.93) at −1.30 eV. It stays above half of that from −2.18 to −0.83 eV, which reaches beyond those 1.5 eV. Within 1.5 eV of the Fermi level it is lowest (0.073) at −0.15 eV.", "The remaining notes are on the crystal's structure and ground state.", "Another structure of this formula, one built by analogy with a form of ScAgGe, in space group P-62m, lies 14 meV per atom below the crystal."]}, "run_times": {"this_property": ["Our DFT code, r²SCAN single point with density of states (12 atoms, 270 k-points, 1,440-point k-mesh for the density of states): 27 s on 16 vCPUs (AMD EPYC)."]}}